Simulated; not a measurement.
{"formula": "Ba2RhIrZn6", "space_group": "R-3m", "property": "optical response and colour of a metal", "method": {"name": "r²SCAN", "program": "dft", "known_error": "In our tests on 21 metals, its reflectance near 633 nm missed the measured one by 4 percentage points in the median, but by 19 to 28 in copper, TiN and AuAl₂, and in an earlier test by 38 in VN."}, "notes": ["The spectrum is that of independent particles, without local fields or spin–orbit coupling. The free electrons' damping isn't calculated, but taken as 0.1 eV. The transitions between bands are smeared by 0.1 eV, and their lifetimes, which would smooth peaks and dips, are left out.", "A reflectance is a flat surface's at normal incidence, and the colour is that of its mirror reflection in daylight. They and ε are means over polarisations. The film is free-standing and has that mean ε, and the sunlight is AM1.5G. The sphere is far smaller than the wavelength, and a value for a range is a mean over photon energy. The dip is the lowest clear local minimum from 390 to 750 nm, and its place is only rough.", "The lowest plasmon is taken as the first energy at which ε₁ rises through zero with an ε₂ under 2, or under 5 if that zero is sharp. The strongest peak of energy loss can lie far higher. Over 8 eV ε₁ often grazes zero, so the plasmon can be many eV wide, and another zero could have counted. Its energy hasn't been tested against measurement."], "values": {"unscreened_plasma_energy_of_free_electrons_eV": 2.99, "least_unscreened_plasma_energy_over_polarisations_eV": 2.84, "polarisation_of_plasmon_and_onset": "along c", "lowest_plasmon_eV": 11.75, "interband_onset_eV": null, "reflectance_percent": {"450 nm": 35, "550 nm": 43, "633 nm": 35, "650 nm": 35}, "permittivity_at_633_nm": {"ε1": 4.7, "ε2": 9.1}, "dip_in_reflectance": {"wavelength_nm": 440, "reflectance_percent": 34}, "interband_ε2": {"0.5 eV": 43, "0.75 eV": 27, "1 eV": 20, "1.25 eV": 12, "1.5 eV": 10, "2 eV": 9.3, "3 eV": 9.0, "5 eV": 6.2}, "colour_CIELAB": {"L*": 70, "a*": -10, "b*": 5, "C*": 11}, "sunlight_absorbed_by_an_opaque_piece_percent": 54, "daylight_through_a_10_nm_film_percent": 36, "width_of_hyperbolic_range_eV": 0.0, "absorption_of_a_small_sphere_in_water_um2_per_um3": {"400 to 700 nm": 19, "700 to 1350 nm": 9.8}, "mean_interband_ε2_from_800_to_2500_nm": 21}, "structure": {"cell": {"a": 6.722, "c": 17.06}, "sites": [["Ba", "6c", 0, 0, 0.2869], ["Rh", "3a", 0, 0, 0], ["Ir", "3b", 0, 0, 0.5], ["Zn", "18h", 0.1428, 0.8572, 0.1053]], "relaxed_in": "r²SCAN", "starting_structure": "a calculated one from the Alexandria database"}, "ground_state": {"method": "r²SCAN", "program": "dft", "energy_above_hull_meV_per_atom": 0, "magnetic_order": "none"}, "notes_on_the_results": {"notes": ["The free electrons' plasma energy is 2.99 eV (2.8 across c and 3.3 along c). The plasmon is given for light polarised along c, where the crystal conducts best. That polarisation's ε₁ first rises through zero at 1.55 eV, but with an ε₂ of 8.7 that is too damped to count as a plasmon. The lowest zero that is sharp, or has little loss, is the plasmon at 11.75 eV.", "Up to 8 eV, the mean ε₂ of the transitions between bands has a local peak of 14 at 2.3 eV. For light polarised along c, the ε₂ of the transitions between bands is already over 1 at 0.3 eV, the lowest energy that is looked at, so no onset is given. A clear window, in which it stays under 1 just above the plasmon, is looked for only where the plasmon lies under 5 eV.", "Between 0.5 and 5 eV, a small sphere of it in water absorbs with its most prominent peak at 1.81 eV, where its cross-section for each volume is 15 μm² per μm³ and ε is 1.7 + 9.2i for the polarisation that absorbs most. By 5 eV that cross-section has risen further, to 75. The sphere's plasmon needs ε₁ near −3.5 and a small ε₂.", "From 4.93 eV to 5.51 eV, ε₁ is negative for one polarisation and positive for another, and that is the widest of several such stretches. But to count as hyperbolic it has to be larger in size than ε₂ in both, and no such range is 0.05 eV wide. Within that stretch it comes nearest at 5.28 eV, where ε is −2.3 + 5.1i across c and 0.59 + 5.6i along c."]}, "run_times": {"this_property": ["r²SCAN single point with independent-particle optics (10 atoms, 320 k-points, 83 empty bands): 19 min on 4 vCPUs (AMD EPYC)."]}}